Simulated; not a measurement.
{"step": "Hf(MeCp)(CH3)* → Hf(MeCp)* + CH3*", "abbreviations": {"MeCp": "methylcyclopentadienyl, C6H7"}, "face": "HfN(100)", "about": "Part of a network of reactions for the thermal atomic layer deposition of HfN on itself. The slab was cut from the crystal at rev-vdW-DF2's lattice (a = 4.529 Å), and is 6.9 Å thick, with its lowest 50% of atoms held and Hf and N outermost. In rev-vdW-DF2 it had the lowest surface energy of 6 endings with the film's own formula, of 6 low-index faces that aren't polar, each in its smallest cell. In rev-vdW-DF2's tests of this slab with Cl, CO and an adatom, a finer k-mesh than the energies' moved an energy of adsorption by up to 0.02 eV (1.1%), a wider cell (where the site was the same) by 0.01 eV (0.6%), and more held layers by 0.07 eV (3.0%), where the percentages are of those energies' mean size. Its low work function can bring the program's warning of density in the vacuum, but 7.5 Å more vacuum moved the energies of NH₃, NH₂ and Br by at most 0.001 eV (0.1% of their binding). Vibrations are taken on a rigid slab, so by the reduced mass the stretch of a bond to one of its N, other than H's, can be a quarter or more too low.", "method": "Plane-wave PAW DFT in our DFT code. rev-vdW-DF2 made the structures and vibrations, from starts that learned potentials proposed, and r²SCAN+rVV10, optB88-vdW and RPBE are single points on those structures. optB88-vdW is close kin to rev-vdW-DF2, so their agreement shows little, and RPBE has no dispersion, so it binds large fragments too weakly. A star marks what is adsorbed. Each fragment is alone in its cell on a clean face, where a film that grows is crowded and rough. Energies are electronic, with no zero-point energy unless they say so. The slab is Hf40N40, with its lowest 40 atoms held, in a cell of 1.03 nm² by 27.5 Å, with a dipole correction. Its k-mesh is 2×2 shifted for structures and 3×3 for energies, which are extrapolated from a Gaussian smearing of 0.2 eV. Each energy had a search for lower electronic states. rev-vdW-DF2's also tested for a magnet, and the other methods have spin only where it found one. Wavenumbers are with the slab held still, so by the reduced mass the stretch of a bond to one of its atoms is too low, by up to about half where that atom is much the lighter. Reactants and products are each at their lowest found, and apart, from runs that aren't among those timed here. Atoms count as bonded within 1.22 times the sum of their covalent radii plus 0.1 Å, and hollows of different stacking aren't told apart.", "search": "The learned potential PET-MAD began 18 scans and 40 guesses with the bonds half made, and refined the lowest, which it also tried at 24 other places. Another learned potential climbed from 32 copies of the lowest tops. DFT tried 4 of the lowest paths, and a lower one may exist. Moves between sites and conformers are taken to be faster than the step. One calculator jumped between all these structures, which is the likely cause of any warning on its trajectory's energy.", "known_errors": ["Against 15 barriers of small molecules on Ru, Rh, Ir and NiAl, derived from measurements (three are those of functionals that match molecular beams, one of them RPBE), the mean absolute error was 0.41 eV (46% of the mean size) in rev-vdW-DF2, 0.50 (55%) in r²SCAN+rVV10, 0.35 (39%) in optB88-vdW and 0.16 (18%) in RPBE. On average rev-vdW-DF2 put the 7 from the gas 0.56 eV (77%) too low, the 5 splittings on the surface 0.29 eV (31%) too low and the 3 recombinations 0.28 eV (22%) too high. In rev-vdW-DF2, 29 differences between them of over 0.2 eV (0.87 on average) were 58% off, and 86% had the right sign. So rev-vdW-DF2 missed our pass mark (0.2 eV and 25%, with differences under 50% off and 85% right in sign). RPBE met it. Trends between faces are barely tested. No measured case had a halogen, a precursor or a large ligand, or was on Mo or a silicide.", "In all 26 whole reactions that were checked against tabulated enthalpies (of metal halides, carbonyls and RuO₄), all four methods put the way from the gaseous precursor to the film too far uphill, by a mean 1.6 to 1.9 eV a molecule (47% to 57% of the mean size). Their spread doesn't show this error, and how it's shared among the steps is unknown.", "A random 162 steps were searched again on PET-MAD alone, about three times as hard and from another seed. In rev-vdW-DF2 its top was over 0.1 eV lower (about 14% of a typical barrier) in 24, and that much higher in 11. Only 10 of the lower ones were converged saddles that lead to the products, and those were at most 0.5 eV lower.", "As a test of the program alone, VASP made r²SCAN+rVV10 single points on the same structures for 1099 steps of smaller fragments without spin. Its barriers differed from our DFT code's by a mean 0.004 eV (0.6% of their mean size), and by at most 0.03."], "outcome": "The top is a saddle that was converged on DFT's forces, with a negative curvature along its mode. DFT relaxations from its two sides gave the structures before and after it. Those could stop at 0.05 eV/Å, so either may be a shelf and no true minimum.", "top_above_the_reactants_eV": {"rev-vdW-DF2": 1.27, "r²SCAN+rVV10": 1.18, "optB88-vdW": 1.18, "RPBE": 0.99, "range": "0.28 eV, 24% of their mean size (0.09 eV without RPBE)"}, "reaction_energy_eV": {"rev-vdW-DF2": 0.82, "r²SCAN+rVV10": 0.68, "optB88-vdW": 0.71, "RPBE": 0.25, "range": "0.57 eV, 93% of their mean size (0.14 eV without RPBE)", "signs": "agree"}, "rates": {"about": "By transition-state theory, at kT/h over the highest in free energy of the top and the two sides, with no tunnelling, diffusion or count of equivalent paths. Where two fragments meet, a constant is per site, and is to be multiplied by both coverages. The adsorbate's atoms vibrate harmonically on a rigid slab, with imaginary modes and those under 50 cm⁻¹ raised to that, which understates the entropy of what is loosely bound.", "°C": [200, 300, 400], "forward": {"rev-vdW-DF2_zero_point_change_to_the_top_eV": 0.02, "rev-vdW-DF2_prefactor_over_the_top_at_300_°C_per_s": "5.0e+12", "log10_rate_constant_per_s": {"rev-vdW-DF2": [-1.0, 1.4, 3.1], "r²SCAN+rVV10": [-0.1, 2.1, 3.7], "optB88-vdW": [-0.1, 2.2, 3.7], "RPBE": [2.0, 3.9, 5.2], "range": [3.0, 2.5, 2.1], "range_without_RPBE": [0.9, 0.8, 0.6]}}, "backward": {"rev-vdW-DF2_zero_point_change_to_the_top_eV": 0.0, "rev-vdW-DF2_prefactor_over_the_top_at_300_°C_per_s": "3.7e+11", "log10_rate_constant_per_s": {"rev-vdW-DF2": [6.8, 7.6, 8.2], "r²SCAN+rVV10": [6.3, 7.2, 7.8], "optB88-vdW": [6.5, 7.4, 8.0], "RPBE": [3.7, 5.0, 6.0], "range": [3.1, 2.6, 2.2], "range_without_RPBE": [0.5, 0.4, 0.4]}}}, "in_rev-vdW-DF2": {"apart": {"Hf(MeCp)(CH3)*": "Hf to 4 Hf and 1 N; C to 1 Hf (×2)", "Hf(MeCp)*": "Hf to 4 Hf and 1 N", "CH3*": "C to 1 Hf"}, "along_the_path": {"before": {"eV_against_the_top_on_the_structures_mesh": -1.21, "parting_Hf1–C2_Å": 2.28, "bonded": "Hf to 4 Hf and 1 N; C to 1 Hf (×2)"}, "top": {"eV_against_the_top_on_the_structures_mesh": 0.0, "parting_Hf1–C2_Å": 3.88, "bonded": "Hf to 4 Hf and 1 N; C to 2 Hf"}, "after": {"eV_against_the_top_on_the_structures_mesh": -0.43, "parting_Hf1–C2_Å": 5.07, "bonded": "Hf to 4 Hf and 1 N; C to 1 Hf"}}, "at_the_top": {"bonds_to_the_slab_Å": {"Hf1–N(s)": [2.12], "Hf1–Hf(s)": [3.09, 3.13, 3.15, 3.18], "C2–Hf(s)": [2.49, 2.56]}, "own_bonds_Å": {"Hf1–C10": 2.54, "C6–C10": 1.5, "Hf1–C11": 2.5, "C10–C11": 1.42, "Hf1–C13": 2.48, "C11–C13": 1.43, "Hf1–C15": 2.5, "C13–C15": 1.42, "Hf1–C17": 2.53, "C10–C17": 1.42, "C15–C17": 1.42}, "bader_charge_e": -0.34, "bader_charges_e": {"Hf1": 0.92, "C2": -0.49, "C6": 0.04, "C10": -0.12, "C11": -0.18, "C13": -0.17, "C15": -0.17, "C17": -0.17}, "work_function_eV": {"clean": 2.87, "with_it": 3.49}, "d_band_centre_of_the_bonded_atoms_when_clean_eV": 1.45, "moment_of_the_cell_μB": 1.25, "largest_move_of_a_slab_atom_Å": 0.28, "wavenumbers_cm-1": "95i 42 49 62 84 91 123 135 159 172 247 274 275 327 345 355 405 591 593 598 627 748 753 805 829 844 924 964 1009 1019 1033 1053 1153 1220 1228 1338 1347 1358 1370 1388 1391 1429 1442 1480 2706 2909 2924 2972 2991 2999 3119 3125 3134 3146", "structure_Å": "Hf1 0.00 0.00 2.08; C2 0.58 3.83 2.07; H3 -0.28 3.55 2.70; H4 1.50 3.43 2.54; H5 0.75 4.94 2.23; C6 0.46 -2.86 4.17; H7 -0.39 -3.41 3.75; H8 0.64 -3.25 5.18; H9 1.35 -3.09 3.56; C10 0.19 -1.38 4.21; C11 1.17 -0.35 4.26; H12 2.24 -0.50 4.28; C13 0.49 0.91 4.33; H14 0.96 1.88 4.41; C15 -0.90 0.65 4.31; H16 -1.70 1.39 4.36; C17 -1.09 -0.76 4.23; H18 -2.04 -1.28 4.19; Hf(s) 1.03 2.26 0.10; Hf(s) 2.12 -0.90 -0.04; Hf(s) -2.03 1.13 -0.06; Hf(s) -1.00 -2.00 -0.05; N(s) 0.05 0.11 -0.04; Hf(s) 0.08 5.10 -0.01"}}, "run_times": ["a search for a fragment's poses with the learned potential PET-MAD (98 atoms): 590 s on 16 vCPUs (AMD EPYC).", "a search for a step's saddles with the learned potential PET-MAD (98 atoms): 1,298 s on 16 vCPUs (Intel Xeon).", "rev-vdW-DF2 search for a saddle and its ends in our DFT code, with the learned potential PET-MAD choosing the steps, 2 runs (98 atoms): 1,970 to 4,237 s each on 16 vCPUs (AMD EPYC, Intel Xeon).", "rev-vdW-DF2 relaxation of a slab in our DFT code (80 atoms): 41 s on 16 vCPUs (AMD EPYC).", "rev-vdW-DF2 single point on a slab in our DFT code, with a search for lower electronic states, 3 runs (80 to 98 atoms): 36 to 1,665 s each on 16 vCPUs (AMD EPYC, Intel Xeon).", "r²SCAN+rVV10 single point on a slab in our DFT code, with a search for lower electronic states, 2 runs (80 to 98 atoms): 328 to 2,350 s each on 16 vCPUs (Intel Xeon).", "optB88-vdW single point on a slab in our DFT code, with a search for lower electronic states, 2 runs (80 to 98 atoms): 99 to 397 s each on 16 vCPUs (AMD EPYC, Intel Xeon).", "RPBE single point on a slab in our DFT code, with a search for lower electronic states, 2 runs (80 to 98 atoms): 116 to 523 s each on 16 vCPUs (AMD EPYC, Intel Xeon).", "searches for saddles and their ends with a learned potential, and not DFT (98 atoms): 22 s on one shared H100.", "rev-vdW-DF2 force constants of an adsorbate by finite differences in our DFT code, 3 runs (98 atoms): 2,279 to 2,503 s each on 16 vCPUs (Intel Xeon)."]}